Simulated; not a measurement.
{"property": "formation energy and charge levels of a defect in a 2D semiconductor or insulator", "host": "monolayer TiS₃ (ZrSe₃ type)", "formula": "TiS3", "defect": "H on an inner site of S", "symbol": "H_S(inner)", "series": ["Atoms on an inner site of S, in monolayer TiS₃, with what is put in changing", "Monolayers with H on the site of an anion, with the host changing"], "method": "Plane-wave PAW DFT in our DFT code, on a free-standing monolayer that repeats only in its plane, with no symmetry and no vibrations. r²SCAN+rVV10 made 57 rough relaxations in a cell of 64 sites at one k-point, from different sites, remade bonds, random moves and net spins, and from the lowest neutral shapes among 120 relaxations in a learned potential. The search had no starts from the learned potential PET-MAD. In 3,051 other cases its starts gave a neutral form over 0.1 eV (4% of a typical gap) below the other first starts' in 1.0%, and such a form of another defect in 2.4%. That test covered only neutral states. r²SCAN+rVV10 relaxed the lowest few at each charge in the main cell of 192 sites at Γ, and HSE06, which has no dispersion here, relaxed the lowest few of those, and each charge's shape at the next. r²SCAN+rVV10 also tried HSE06's lowest. rev-vdW-DF2 relaxed only r²SCAN+rVV10's lowest, or failing that HSE06's. Each of these three functionals has its own lattice, which is held. Forces were brought under 0.025 eV/Å. The charges from −2 to +2 were tried. The screened hybrid is a single point on HSE06's structure. It is r²SCAN with a share of exact exchange that follows the sheet's calculated screening, from 8% at short range to 100% at long range. Spin–orbit coupling is only in the values that name it, which are single points with any moment along the normal. Each listed charge's lowest state in the main cell was tested by our DFT code's search for lower electronic states. A charged cell is corrected to a lone defect by our own form of the dielectric-slab correction (after Komsa and others, Phys. Rev. X 4, 031044), with r²SCAN+rVV10's static polarisabilities and the far atoms' potentials.", "lab_check_and_known_error": "This kind missed its lab check for levels, sites and ionisation energies, and passed it for the type of doping. The levels were measured by tunnelling in Mo and W dichalcogenides on substrates, while these sheets are free, and are themselves uncertain by 0.1 to 0.35 eV. With spin–orbit shifts added, HSE06's one-electron levels missed 21 measured depths by 0.30 eV on average (14% of the gap, against a mark of 10%), mostly by being shallower, and ordered 87% of clearly different pairs rightly. Its charge transition levels missed 12 by 0.29 eV (15%), the screened hybrid's by 0.27 (14%), and both ordered only 55% rightly. HSE06 had the measured type of doping in 24 of 26 cases, and the site, shape or spin in 10 of 14, some of them measured on thicker crystals, and two hosts' ionisation energies missed by 3% on average. Before doubtful measurements were set aside those were 25 of 29, 10 of 15 and, for three hosts, 6%. No formation energy was checked against a measurement. In r²SCAN+rVV10, and mostly in Mo and W dichalcogenides, a cell about twice as large moved formation energies and levels by 0.02 eV on average (under 1% of the mean energy or gap), though a shallow carrier's can move by 0.2. In that functional VASP repeated 49 formation energies to 0.02 eV on average (0.7% of their mean size), and 99 levels to under 0.01 eV (0.3% of the gap). In 59 cases from across this kind, a search with three times the starts found an HSE06 state that was over 0.1 eV lower (4% of a typical gap) at 10 of 195 charges, by up to 0.85 eV, though at none in a Mo or W dichalcogenide.", "definitions": "A defect counts as named while its guests stay near their sites and no other atom leaves its own by most of a bond. Other defects of the same atoms, such as swaps, weren't searched in full. Charge transition levels are thermodynamic, between the lowest shapes and spins found at each charge, and include the weakly screened energy of charging a sheet in vacuum. Of the band gaps, only the screened hybrid's and G₀W₀'s have that energy too, so a level just beyond another method's edge (a negative depth) can be inside a free sheet's gap. The screened hybrid's depths can be a few tenths of an eV too large, as its gap is mostly wider than G₀W₀'s and lacks spin–orbit coupling. A substrate or a dielectric would narrow the gap, and make donors and acceptors shallower. A carrier spreads over the cell if its mean weight on the outer half of the atoms is over 60% of that on all. A charge that is only such a carrier isn't counted, and a method that doesn't hold a charge has no value for its levels. A defect that is positive at mid-gap acts as a donor, and one that is negative as an acceptor, while a neutral one may still be a deep trap. There two charges are given where a level lies within 0.1 eV, and a neutral defect's spread carrier counts as given up. The screening length is 2π times the in-plane polarisability. One-electron levels are Kohn–Sham eigenvalues above that method's valence band, aligned by the far atoms with no charge correction. They're among the ten bands on either side of the last filled one, less those that spread over the cell. Without spin or spin–orbit coupling each holds two electrons. HSE06's solid reservoirs have r²SCAN+rVV10's cells, which are scaled to its own minimum unless they hold layers, chains or molecules. In a limit that is rich in one of the host's elements, the monolayer sets the other's, and no further compound is considered. A method in which the monolayer is unstable against its elements has no such limits. Heights count from the bent sheet, and nearest atoms are in Å from the defect's middle, with z along the normal. Moments are Hirshfeld's. A small v is a vacancy.", "notes": ["At the charge +2, r²SCAN+rVV10 didn't hold a further hole at the defect.", "At the charge -1, r²SCAN+rVV10 didn't hold a further electron at the defect.", "At the charge -2, r²SCAN+rVV10 didn't hold a further electron at the defect."], "host_values": {"lattice_constants_Å": {"HSE06": [3.395, 5.007], "r²SCAN+rVV10": [3.401, 5.007], "rev-vdW-DF2": [3.396, 4.993]}, "bonds_in_HSE06_Å": {"S–S": [2.03], "Ti–S": [2.44, 2.47, 2.66]}, "band_gap_eV": {"HSE06": 1.09, "screened hybrid": 1.51, "r²SCAN+rVV10": 0.52, "rev-vdW-DF2": 0.3, "r²SCAN+rVV10 with spin–orbit coupling": 0.52, "G₀W₀ from r²SCAN, on HSE06's structure": 1.37}, "valence_band_from_the_vacuum_eV": {"HSE06": -5.76, "screened hybrid": -6.03, "r²SCAN+rVV10": -5.59, "rev-vdW-DF2": -5.58, "r²SCAN+rVV10 with spin–orbit coupling": -5.59}, "static_screening_length_in_r²SCAN+rVV10_Å": 69.6, "formation_energy_eV_per_formula_unit": {"HSE06": -4.48, "r²SCAN+rVV10": -4.47, "rev-vdW-DF2": -4.16}}, "formation_energy_when_neutral_eV": {"caution": "Some of these results are doubtful; see the notes after them.", "from H₂ gas and α-S": {"HSE06": 2.05, "r²SCAN+rVV10": 1.97, "rev-vdW-DF2": 1.85}, "on the two limits": "They are lower bounds, since a guest's own compounds with the host's elements may form first, which can raise them by several eV.", "Ti-rich, with H from H₂ gas": {"HSE06": 0.56, "r²SCAN+rVV10": 0.48, "rev-vdW-DF2": 0.47}, "S-rich, with H from H₂ gas": {"HSE06": 2.05, "r²SCAN+rVV10": 1.97, "rev-vdW-DF2": 1.85}, "notes_on_the_results": {"caution": ["A carrier spreads over the cell, so this value depends on the cell's size. In r²SCAN+rVV10 it moves by +0.28 eV from Γ to the zone's boundary."]}}, "charge_with_the_Fermi_level_at_mid_gap": {"HSE06": "+1", "screened hybrid": "+1", "r²SCAN+rVV10": "+1", "rev-vdW-DF2": "+1"}, "charges_stable_within_the_gap": {"HSE06": [1, 0], "screened hybrid": [1, 0]}, "charge_transition_levels": [{"transition": "(+1/0)", "caution": "Some of these results are doubtful; see the notes after them.", "from_the_vacuum_eV": {"HSE06": -4.99, "screened hybrid": -5.13, "r²SCAN+rVV10": -5.34, "rev-vdW-DF2": -5.55, "r²SCAN+rVV10 with spin–orbit coupling": -5.34}, "above_the_valence_band_eV": {"HSE06": 0.78, "screened hybrid": 0.89, "r²SCAN+rVV10": 0.25, "rev-vdW-DF2": 0.03, "r²SCAN+rVV10 with spin–orbit coupling": 0.24}, "below_the_conduction_band_eV": {"HSE06": 0.31, "screened hybrid": 0.61, "r²SCAN+rVV10": 0.27, "rev-vdW-DF2": 0.27, "r²SCAN+rVV10 with spin–orbit coupling": 0.27}, "notes_on_the_results": {"caution": ["A carrier spreads over the cell, so this is a shallow, band-like level whose depth is mostly set by the cell's size, above all in the screened hybrid. In r²SCAN+rVV10 it moves by +0.23 eV from Γ to the zone's boundary."]}}], "agreement_of_the_methods": "HSE06, r²SCAN+rVV10 and rev-vdW-DF2 agree on the sign of the formation energy from the elements, and span 0.20 eV, or 10% of the largest. HSE06, screened hybrid, r²SCAN+rVV10 and rev-vdW-DF2 agree on its charge at mid-gap. From the vacuum, the 4 functionals' (+1/0) levels span 0.56 eV, or 51% of HSE06's gap.", "states": [{"charge": 1, "method": "HSE06", "net_spin_μB": 0, "structure": "One H lies 0.76 Å inwards from a site of S, with 2 Ti at 1.93 Å. From it, that site's other neighbours are 2 Ti at 3.19 Å.", "Bader_charges_e": ["H -0.53"], "one_electron_levels_in_the_gap_eV": {"HSE06": [], "r²SCAN+rVV10 with spin–orbit coupling": []}, "charge_correction_eV": 0.69, "nearest_atoms": ["H 0.00 0.00 -0.33", "Ti -1.65 0.00 -1.33", "Ti 1.65 0.00 -1.33", "S 0.00 -1.01 -2.85", "S 0.00 1.01 -2.85", "Ti 0.00 2.73 1.33", "Ti 0.00 -2.73 1.33", "S -1.65 -2.49 -0.41", "S -1.65 2.49 -0.41", "S 1.65 -2.49 -0.41", "S 1.65 2.49 -0.41", "S 1.63 -1.52 2.74", "S -1.63 1.52 2.74", "S 1.63 1.52 2.74", "S -1.62 -1.52 2.74", "S -3.30 0.00 0.45", "S 3.31 0.00 0.45"]}, {"charge": 0, "method": "HSE06", "net_spin_μB": 1, "structure": "One H lies 0.76 Å inwards from a site of S, with 2 Ti at 1.93 Å. From it, that site's other neighbours are 2 Ti at 3.19 Å.", "Bader_charges_e": ["H -0.53"], "electrons_spread_over_the_cell": 1, "one_electron_levels_in_the_gap_eV": {"HSE06": [], "r²SCAN+rVV10 with spin–orbit coupling": []}, "nearest_atoms": ["H 0.00 0.00 -0.33", "Ti -1.65 0.00 -1.34", "Ti 1.65 0.00 -1.34", "S 0.00 -1.01 -2.85", "S 0.00 1.01 -2.85", "Ti 0.00 2.73 1.33", "Ti 0.00 -2.72 1.32", "S -1.65 -2.49 -0.41", "S 1.65 -2.49 -0.41", "S 1.65 2.49 -0.41", "S -1.65 2.49 -0.41", "S 1.63 -1.51 2.74", "S -1.63 -1.52 2.74", "S -1.63 1.52 2.74", "S 1.63 1.52 2.74", "S -3.30 0.00 0.44", "S 3.30 0.00 0.44"]}], "run_times": ["r²SCAN+rVV10 single point in our DFT code (64 atoms): 19 s on 4 vCPUs (AMD EPYC).", "r²SCAN+rVV10 rough relaxations of the search, up to eight in turn, in our DFT code, 13 runs (64 atoms): 81 to 1,480 s each on 4 vCPUs (AMD EPYC 9755).", "relaxations with a learned potential, and not DFT (64 atoms): 3 s on one shared H100.", "r²SCAN+rVV10 single point in our DFT code, 3 runs (192 atoms): 86 to 140 s each on 16 vCPUs (AMD EPYC, AMD EPYC 9755, AMD EPYC 9R45).", "r²SCAN+rVV10 relaxation in our DFT code, 3 runs (192 atoms): 230 to 704 s each on 16 vCPUs (AMD EPYC 9755).", "HSE06 single point in our DFT code (192 atoms): 16 s on one H200.", "HSE06 relaxation in our DFT code, 2 runs (192 atoms): 25 to 32 s each on one H100.", "r²SCAN+rVV10 relaxation in our DFT code, in which at least one calculation stopped for want of memory, 2 runs (192 atoms): 436 to 618 s each on 16 vCPUs (AMD EPYC 9755).", "r²SCAN+rVV10 relaxation in our DFT code, 2 runs (192 atoms): 18 to 24 s each on one H100.", "HSE06 search for a lower electronic state in our DFT code, 2 runs (192 atoms): 65 to 97 s each on one H100.", "r²SCAN+rVV10 search for a lower electronic state in our DFT code, in which at least one calculation stopped for want of memory (192 atoms): 552 s on 16 vCPUs (AMD EPYC 9755).", "r²SCAN+rVV10 search for a lower electronic state in our DFT code (192 atoms): 38 s on one H100.", "screened hybrid single point in our DFT code (192 atoms): 53 s on one H100.", "screened hybrid single point with a search for a lower electronic state in our DFT code, 2 runs (192 atoms): 76 to 202 s each on one H100.", "rev-vdW-DF2 single point in our DFT code (192 atoms): 164 s on 16 vCPUs (AMD EPYC 9755).", "rev-vdW-DF2 relaxation with a search for a lower electronic state in our DFT code, 2 runs (192 atoms): 349 to 945 s each on 16 vCPUs (AMD EPYC 9755).", "r²SCAN+rVV10 spin–orbit single point in our DFT code (192 atoms): 19 s on one H100.", "r²SCAN+rVV10 spin–orbit single point with a search for a lower electronic state in our DFT code, 2 runs (192 atoms): 44 to 68 s each on one H100.", "r²SCAN+rVV10 search for a lower electronic state in our DFT code (192 atoms): 1,127 s on 16 vCPUs (AMD EPYC 9755).", "r²SCAN+rVV10 single point in our DFT code, in which at least one calculation stopped for want of memory (192 atoms): 284 s on 16 vCPUs (AMD EPYC 9755).", "r²SCAN+rVV10 single point in our DFT code (192 atoms): 15 s on one H100."]}